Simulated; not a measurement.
{"formula": "Bi2Te3", "space_group": "R-3m", "property": "a dopant's or impurity's charge states, levels and formation energy", "of": {"defect": "Sn on Bi's site"}, "series": ["Guests on Bi's site in Bi2Te3 (R-3m)", "Sn on Bi's site in different crystals"], "results": {"r²SCAN+rVV10": {"method": {"name": "r²SCAN+rVV10 supercell at one k-point, searched from several starting structures in PBEsol, corrected for its size, and set against HSE06's band edges, with the energies of the states that are stable or nearly so from a larger supercell of 95 atoms at four k-points", "program": "VASP 6.6.1 for the supercells and the alignment of the band edges, and our DFT code for the host's permittivities, gap in HSE06 and competing phases, with our own scripts for the search, the relaxations and the size correction", "known_error": "As it's run here, 23 levels of single acceptors were 0.20 eV from measured ones on average, or 48% of their mean depth, and mostly too deep. It gave no value for 1 more, which may be the harder ones. For impurities of all sorts it missed our pass mark in Ge, since it lacked over a fifth of the levels and it often mistook the change from one guest to another: 29 levels were 24% of the gap off on average, and mostly too high. The tests of the method as it's run here weren't blind: the calculation, and our rules for which values count, were refined after results on those cases had been seen, though nothing was fitted to them. With earlier builds and no larger supercell, a blind test missed our pass mark on 15 acceptors, whose depths were 0.20 eV from measured ones on average (75% of the mean depth), and mostly too large. Formation energies were checked only for 8 interstitial 3d metals in Si, and were 0.43 eV (16%) from measured ones on average, and mostly too low.", "formation_energies": "They are VASP's, all shifted by under 0.01 eV, which is our DFT code's difference from it on single points at a charge of −1, each with its own elements. That is because VASP's PAW files here are lighter."}, "values": {"host_band_gap_in_HSE06_eV": 0.84, "stable_charges": [0, -1], "further_charges_may_be_stable": true, "transition_levels": [{"charges": "0/-1", "above_valence_band_eV": 0.08, "below_conduction_band_eV": 0.77}], "formation_energy_with_fermi_level_at_valence_band_top_eV": {"0": 0.41, "-1": 0.49}, "formation_energy_with_fermi_level_in_mid_gap_eV": 0.07, "growth_for_these_energies": {"favours_the_defect": "most", "chemical_potentials_from_elements_at_0_K_eV": {"Sn": -0.58, "Bi": -0.67}, "in_equilibrium_with": ["elemental Te", "solid Sn₃Te₄ from Alexandria"]}, "unpaired_electrons": {"0": 1, "-1": 0}}, "bader_charges": {"method": "Bader's partition of r²SCAN+rVV10's density in our DFT code, on VASP's structures and spins, in units of e. They are usually much smaller than formal charges.", "by_the_cell's_charge": {"0": {"guest": 0.71, "atom_that_it_replaces": 0.74, "nearest_neighbours": [{"element": "Te", "count": 6, "mean_charge": -0.53, "in_the_perfect_crystal": -0.54}]}, "−1": {"guest": 0.65, "atom_that_it_replaces": 0.74, "nearest_neighbours": [{"element": "Te", "count": 6, "mean_charge": -0.56, "in_the_perfect_crystal": -0.54}]}}}, "second_code": {"method": "Our DFT code repeated the stable states in r²SCAN+rVV10 as single points on VASP's structures and spins, with its own PAW files and its own energies of the elements. It then searched each for a lower electronic state, with the spin free and the atoms held. The structures, the band edges, any change in a larger supercell and any hydrogen-like estimate are taken from the first calculation, so those aren't checked.", "levels_above_valence_band": {"(0/−1)": {"VASP_eV": 0.08, "dft_eV": 0.08, "difference_as_percent_of_the_gap": 0.6}}, "formation_energy_from_the_elements_in_mid_gap": {"VASP_eV": 0.16, "dft_eV": 0.16, "difference_as_percent": -2.5}, "search_by_charge": {"0": "It found no state more than 0.05 eV lower.", "−1": "It found no state more than 0.05 eV lower."}}}, "HSE06": {"method": {"name": "HSE06 supercell at one k-point, with the atoms relaxed from where r²SCAN+rVV10 left them after a search in PBEsol, and corrected for its size, with r²SCAN+rVV10's changes of energy in a larger supercell of 95 atoms at four k-points", "program": "Our DFT code, after the semilocal runs in VASP 6.6.1, with our own scripts for the search, the relaxations and the size correction", "known_error": "As it's run here, 22 levels of single acceptors were 0.12 eV from measured ones on average, or 29% of their mean depth. It gave no value for 2 more, which may be the harder ones. For impurities of all sorts it missed our pass mark in Ge, since it lacked over a fifth of the levels and it often mistook the change from one guest to another: 30 levels were 24% of the gap off on average, and mostly too high. The tests of the method as it's run here weren't blind: the calculation, and our rules for which values count, were refined after results on those cases had been seen, though nothing was fitted to them."}, "values": {"host_band_gap_eV": 0.86, "stable_charges": [0, -1], "further_charges_may_be_stable": true, "transition_levels": [{"charges": "0/-1", "above_valence_band_eV": 0.21, "below_conduction_band_eV": 0.65, "doubt": "Its hole may be widely spread, which in so small a cell makes it too deep"}]}}, "DD-RSH-CAM": {"method": {"name": "DD-RSH-CAM supercell at one k-point, with the atoms relaxed from where r²SCAN+rVV10 left them after a search in PBEsol, and corrected for its size, with r²SCAN+rVV10's changes of energy in a larger supercell of 95 atoms at four k-points", "program": "Our DFT code, after the semilocal runs in VASP 6.6.1, with our own scripts for the search, the relaxations and the size correction", "known_error": "As it's run here, 20 levels of single acceptors were 0.53 eV from measured ones on average, or 122% of their mean depth, and mostly too deep. We count that as a miss. It gave no value for 4 more, which may be the harder ones. For impurities of all sorts it missed our pass mark in Ge, since it lacked over a fifth of the levels and it often mistook the change from one guest to another: 30 levels were 23% of the gap off on average, and mostly too high. The tests of the method as it's run here weren't blind: the calculation, and our rules for which values count, were refined after results on those cases had been seen, though nothing was fitted to them."}, "values": {"host_band_gap_eV": 0.7, "stable_charges": [0, -1], "further_charges_may_be_stable": true, "transition_levels": [{"charges": "0/-1", "above_valence_band_eV": 0.12, "below_conduction_band_eV": 0.58, "doubt": "Its hole may be widely spread, which in so small a cell makes it too deep"}]}}}, "agreement": "The functionals r²SCAN+rVV10, HSE06 and DD-RSH-CAM agree that this defect can turn negative (an acceptor level), and that it is stable at a charge of 0 and −1. A level counts here however deep it is, and needn't dope the crystal. Further charges may be stable in each. The one level that can be compared is (0/−1): r²SCAN+rVV10, HSE06 and DD-RSH-CAM put it 10%, 24% and 17% of the way up their gaps, and differ by 14% of the gap. These results aren't independent: the hybrids start from r²SCAN+rVV10's structures and spins, or from each other's, and try no other charge, and r²SCAN+rVV10 takes HSE06's band edges.", "formation_energy_from_the_elements_in_mid_gap": {"about": "The guest comes from its element at 0 K, and any atom that it replaces returns to its own, so no compound limits their chemical potentials. The Fermi level is in the middle of HSE06's gap, and each method has its own lowest charge there. The elements have r²SCAN's structures and magnetic orders in each method, but for weak moments and moves worth under 0.05 eV, and any change that r²SCAN found in a larger supercell is added in each. Unless it's noted otherwise, the r²SCAN and rev-vdW-DF2 values are VASP's, shifted by our DFT code's difference from it on single points in r²SCAN. The HSE06 value comes from the same code and supercells as its levels, with no dispersion forces. The rev-vdW-DF2 value comes from single points in VASP on r²SCAN's structures and spins, at each charge within 0.5 eV of the lowest in r²SCAN. HSE06's and rev-vdW-DF2's formation energies haven't been checked against measurements.", "r²SCAN+rVV10": {"program": "VASP, shifted towards our DFT code", "charge": -1, "energy_eV": 0.16}, "HSE06": {"program": "our DFT code", "charge": -1, "energy_eV": 0.14, "by_charge_with_fermi_level_at_valence_band_top_eV": {"0": 0.36, "−1": 0.57}}, "rev-vdW-DF2": {"program": "VASP, shifted towards our DFT code", "charge": -1, "energy_eV": 0.04}, "agreement": {"on_the_sign": "too near zero to tell", "spread_eV": 0.12, "spread_as_percent_of_the_mean_size": 106}}, "explaining_quantities": {"about": "These are for the first supercell, and the charges that came out stable, except those whose energy is only an estimate. Each functional relaxes from the last one's structure, and stops once it's predicted to gain under 8 meV more (16 in r²SCAN, after its first step), so distances may be a few hundredths of an Å off its own minimum, or still the last one's. One k-point can split bonds that should be equal, by as much as 6% for a soft centre in a narrow gap, and so a splitting of that size doesn't show a real distortion. A guest's move off its site may be false too. Orbitals are Kohn–Sham ones at the supercell's one k-point, which misses the band edges, and count from that functional's own valence-band top with no correction for the cell's charge, so they aren't transition levels. The nearest atoms needn't all be bonded.", "host_band_edges_on_r²SCAN+rVV10's_structure_with_the_mean_potentials_aligned": {"r²SCAN+rVV10": {"valence_band_top_eV": 0.0, "conduction_band_bottom_eV": 0.66}, "HSE06": {"valence_band_top_eV": -0.18, "conduction_band_bottom_eV": 0.66}}, "host_static_permittivity_in_r²SCAN_principal_values": [23.5, 102.9, 102.9], "r²SCAN+rVV10": {"moments_and_shares": "within VASP's atomic spheres", "nearest_atoms_of_the_replaced_atom_Å": {"Te": [3.05, 3.08, 3.11, 3.25, 3.27, 3.28]}, "by_charge": {"0": {"no_atom_moved_in_this_functional": true, "nearest_atoms_Å": {"Te": [3.01, 3.02, 3.04, 3.19, 3.27, 3.27]}, "guest_off_its_site_Å": 0.03, "largest_move_of_a_host_atom_Å": 0.06, "the_cell's_moment_μB": 1, "moment_on_the_guest_μB": 0.12, "highest_filled_orbital": {"eV": -0.15, "percent_on_the_guest": 15}, "lowest_empty_orbital": {"eV": 0.02, "percent_on_the_guest": 19}}, "-1": {"no_atom_moved_in_this_functional": true, "nearest_atoms_Å": {"Te": [3.06, 3.06, 3.08, 3.27, 3.29, 3.29]}, "guest_off_its_site_Å": 0.01, "largest_move_of_a_host_atom_Å": 0.05, "the_cell's_moment_μB": 0, "highest_filled_orbital": {"eV": -0.09, "percent_on_the_guest": 16}, "lowest_empty_orbital": {"eV": 1.18, "percent_on_the_guest": 1}}}}, "HSE06": {"moments_and_shares": "Hirshfeld's and Voronoi's, in our DFT code", "nearest_atoms_of_the_replaced_atom_Å": {"Te": [3.05, 3.07, 3.09, 3.25, 3.27, 3.27]}, "by_charge": {"0": {"no_atom_moved_in_this_functional": true, "nearest_atoms_Å": {"Te": [3.0, 3.01, 3.02, 3.19, 3.26, 3.26]}, "guest_off_its_site_Å": 0.03, "largest_move_of_a_host_atom_Å": 0.06, "the_cell's_moment_μB": 1, "moment_on_the_guest_μB": 0.14, "highest_filled_orbital": {"eV": -0.11, "percent_on_the_guest": 11}, "lowest_empty_orbital": {"eV": 0.26, "percent_on_the_guest": 14}}, "-1": {"no_atom_moved_in_this_functional": true, "nearest_atoms_Å": {"Te": [3.05, 3.05, 3.06, 3.27, 3.28, 3.28]}, "guest_off_its_site_Å": 0.01, "largest_move_of_a_host_atom_Å": 0.05, "the_cell's_moment_μB": 0, "highest_filled_orbital": {"eV": -0.05, "percent_on_the_guest": 12}, "lowest_empty_orbital": {"eV": 1.46, "percent_on_the_guest": 1}}}}, "DD-RSH-CAM": {"moments_and_shares": "Hirshfeld's and Voronoi's, in our DFT code", "nearest_atoms_of_the_replaced_atom_Å": {"Te": [3.05, 3.08, 3.11, 3.25, 3.27, 3.28]}, "by_charge": {"0": {"no_atom_moved_in_this_functional": true, "nearest_atoms_Å": {"Te": [3.01, 3.02, 3.04, 3.19, 3.27, 3.27]}, "guest_off_its_site_Å": 0.03, "largest_move_of_a_host_atom_Å": 0.06, "the_cell's_moment_μB": 1, "moment_on_the_guest_μB": 0.13, "highest_filled_orbital": {"eV": -0.15, "percent_on_the_guest": 11}, "lowest_empty_orbital": {"eV": 0.13, "percent_on_the_guest": 13}}, "-1": {"no_atom_moved_in_this_functional": true, "nearest_atoms_Å": {"Te": [3.06, 3.06, 3.08, 3.27, 3.29, 3.29]}, "guest_off_its_site_Å": 0.01, "largest_move_of_a_host_atom_Å": 0.05, "the_cell's_moment_μB": 0, "highest_filled_orbital": {"eV": -0.11, "percent_on_the_guest": 11}, "lowest_empty_orbital": {"eV": 1.28, "percent_on_the_guest": 1}}}}}, "structure": {"host": {"relaxed_in": "r²SCAN+rVV10", "relaxed_by": "our DFT code", "cell": {"a": 4.395, "c": 31.38}, "sites": [["Bi", "6c", 0, 0, 0.3984], ["Te", "3a", 0, 0, 0], ["Te", "6c", 0, 0, 0.2137]], "starting_structure": "a measured one from the Crystallography Open Database"}, "defect_in_r²SCAN+rVV10": {"supercell_vectors_Å": [[-10.987, 3.806, 0.0], [-2.197, 6.344, -10.46], [-2.197, -8.881, -10.46]], "the_16_nearest_atoms_from_the_guest_by_charge_Å": {"0": [["Te", 2.14, -1.25, 1.71], ["Te", -0.03, 2.48, 1.73], ["Te", -2.18, -1.25, 1.71], ["Te", 0.0, -2.45, -2.05], ["Te", 2.18, 1.31, -2.05], ["Te", -2.18, 1.29, -2.06], ["Bi", -2.19, -3.76, 0.0], ["Bi", 2.2, -3.77, 0.01], ["Bi", 4.37, 0.03, 0.01], ["Bi", -4.38, 0.02, 0.0], ["Bi", 2.18, 3.8, 0.0], ["Bi", -2.21, 3.82, 0.01], ["Bi", -2.2, -1.19, -4.12], ["Bi", 2.21, -1.2, -4.13], ["Bi", -0.01, 2.59, -4.12], ["Te", 0.02, -2.44, 4.6]], "-1": [["Te", -0.03, 2.49, 1.76], ["Te", 2.16, -1.3, 1.74], ["Te", -2.19, -1.3, 1.72], ["Te", 2.19, 1.28, -2.07], ["Te", -2.2, 1.28, -2.08], ["Te", 0.02, -2.53, -2.1], ["Bi", 2.16, 3.77, 0.02], ["Bi", -2.19, 3.77, 0.01], ["Bi", -2.18, -3.78, -0.01], ["Bi", 4.37, -0.02, 0.01], ["Bi", -4.37, -0.03, 0.0], ["Bi", 2.2, -3.79, 0.0], ["Bi", -2.18, -1.24, -4.12], ["Bi", 2.23, -1.22, -4.13], ["Bi", 0.01, 2.57, -4.12], ["Te", 0.03, -2.48, 4.58]]}}}, "notes": {"on all the methods": ["Charges from +1 to −1 were calculated, in a supercell of 50 atoms whose images lie 11.6 Å apart. There, at one mean-value k-point, away from Γ, VASP relaxed 31 defect structures with PBEsol, and then, with r²SCAN+rVV10, the best at each charge that the defect held. A relaxation stops, often at its first step in the second functional, once it is predicted to gain under 4 meV more in the first or 8 meV in the second (16 after its first step), and that gain is counted. One that runs out of steps may have up to 50 meV left. The size correction (after Kumagai and Oba) uses a static permittivity of 23 to 103 by axis. Of the structures in PBEsol, 12 began from random distortions, at charges of +1, 0 and −1. Where PBEsol left other forms near the best there, the lowest few were relaxed in r²SCAN+rVV10 too. That stage found no clearly lower state that is counted.", "Only the nearest neighbours are listed, so longer bonds may be left out.", "Every value leaves out spin–orbit coupling, which in r²SCAN+rVV10 narrows the host's gap by 0.60 eV (88%).", "The host was relaxed with its symmetry kept. On a coarser k-mesh that both codes took, VASP's gap with the supercell's PAW files differs from our DFT code's in HSE06 by −0.060 eV (−7.1%), and in DD-RSH-CAM by −0.023 eV (−3.4%). The conduction-band bottom is set by our DFT code's gap, so depths below it from VASP's cells would change by as much against VASP's own.", "DD-RSH-CAM's share of exact exchange comes from the electronic permittivity in r²SCAN, and wasn't made self-consistent. Fitted to the screening in the random-phase approximation on r²SCAN's bands, its inverse range is 1.16 Å⁻¹.", "Spin–orbit coupling closes the host's gap in r²SCAN, or nearly does, and may invert its bands, so that gap's change may understate how far the edges move.", "The search can still miss a lower structure. In 91 settled defects of a random sample, twelve further random starting structures at each charge that they held lowered the least energy at some Fermi level by over 0.1 eV in 11, in r²SCAN's first supercell. The median of those falls was 0.4 eV (17% of the gap), and the largest 1.9 eV. Counting unstable charges too, 27 of 424 states fell by over 0.1 eV. This record's values include no such further random structures.", "To scale any error here, 0.1 eV is 12% of this crystal's gap in HSE06. The tests and other runs of ours that the methods' notes cite mostly used earlier builds of the programs."], "on r²SCAN+rVV10": ["Aligned by the mean electrostatic potential, HSE06's valence-band top lies 0.18 eV below r²SCAN+rVV10's, and its conduction-band bottom level with r²SCAN+rVV10's, whose gap is 0.66 eV with the supercell's settings. Unless it is said below, a deep level stays put while those edges move, so its depth changes by that edge's shift.", "With r²SCAN+rVV10, VASP also relaxed the states that are stable or nearly so in a larger supercell, of 95 atoms whose images lie 15.2 Å apart, and corrected them likewise. That changed their energies by −0.18 eV at +1, −0.10 eV at 0 and 0.00 eV at −1. In that cell they and the perfect crystal were last relaxed with four k-points in place of one, which by itself changed their energies by up to 0.02 eV, except that a state with a trapped or a widely spread carrier kept one, and takes that change from a state without it. The results include those changes, while the structures are the first cell's. Any other charge takes the change of the nearest one that was repeated. Counting from the valence-band top, the first cell alone gave (0/−1) shallow, under 0.01 eV from the valence-band top by a hydrogen-like model.", "At a charge of 0 the hole has a wide orbital made of the band's own states, so that hole's energy is counted from the valence-band top, and moves with it from r²SCAN to HSE06.", "At a charge of −1, it has 6 Te at 3.06 to 3.29 Å, where Bi had 6 Te at 3.06 to 3.26 Å. At a charge of 0, with one unpaired electron and 49% of the atoms' spin on one Sn and three Te, it has 6 Te at 3.01 to 3.27 Å, where Bi had 6 Te at 3.06 to 3.26 Å.", "These further numbers aren't settled. A state at a charge of +1 isn't counted, since a carrier is too loosely held for this method to be trusted on its energy. If it is counted, then by r²SCAN+rVV10's own states, at +1, 0 and −1, (+1/0) lies 0.01 eV above the valence-band top. A carrier in a wide orbital is counted from its band edge there, and moves with it from r²SCAN to HSE06. The energy of so spread a hole depends on the cell. At its one k-point, the perfect crystal's highest filled level lies 0.31 eV below the valence-band top.", "With the Fermi level less than 0.36 eV below the conduction-band bottom its energy is below zero, so it would form until it had pushed the Fermi level back.", "The chemical potentials rest on energies at 0 K in r²SCAN+rVV10, by our DFT code, of the elements, the host and any competing phases, each relaxed within its symmetry and searched for lower magnetic states in small cells. Those phases were picked from lists of known and predicted crystals by earlier calculations and learned potentials' estimates, so one may have been missed. Unmeasured cells that seem to be only the host with a little of the guest weren't counted.", "The potentials depend on a compound of which our lists have no measured structure. If it isn't really so stable, the defect would usually cost less."], "on HSE06": ["Our DFT code then relaxed the perfect cell and three of the defect's structures in HSE06, on the same lattice but without dispersion forces. The perfect cell's atoms moved by up to 0.03 Å, which gained 0.03 eV, and the defect's structures were given the same moves beforehand. The valence-band top and the gap of 0.86 eV are HSE06's by our DFT code for the crystal's own cell, whose atoms were relaxed likewise, but on a k-mesh and with its symmetry kept. That widened the gap by 0.02 eV.", "A carrier is widely spread in the hybrid. In so small a cell such a hole's exchange with itself and the size correction tend to make its level too deep, and it may really be shallow.", "At each structure's end our DFT code searched for a lower electronic state, with the net spin free. The atoms were held in that search, so it can miss a state that is lower only once they have moved. For the states that count it found none more than 0.03 eV lower.", "With r²SCAN+rVV10, VASP also relaxed the states that are stable or nearly so in a larger supercell, of 95 atoms whose images lie 15.2 Å apart, and corrected them likewise. That changed their energies by −0.18 eV at +1, −0.10 eV at 0 and 0.00 eV at −1. In that cell they and the perfect crystal were last relaxed with four k-points in place of one, which by itself changed their energies by up to 0.02 eV, except that a state with a trapped or a widely spread carrier kept one, and takes that change from a state without it. HSE06 wasn't run in that cell, and its energies at those charges are given the same changes. Any other charge takes the change of the nearest one that was repeated.", "As the Fermi level rises through the gap, the defect's charge goes from 0 to −1. (0/−1) lies 0.21 eV above the valence-band top and 0.65 eV below the conduction-band bottom. No positive state was found to be stable in the gap.", "Counting from the valence-band top, the study from r²SCAN+rVV10's energies, in HSE06's gap of 0.84 eV on r²SCAN's structure, has (0/−1) at 0.08 eV.", "At a charge of −1, it has 6 Te at 3.05 to 3.28 Å, where Bi had 6 Te at 3.05 to 3.25 Å. At a charge of 0, with one unpaired electron and 48% of the atoms' spin on three Te and one Sn, it has 6 Te at 3.00 to 3.26 Å, where Bi had 6 Te at 3.05 to 3.25 Å.", "The defect's own relaxation in HSE06 gained 0.00 eV at 0 and 0.00 eV at −1. At a charge of 0 a carrier has a wide orbital, which in so small a cell gains up to 0.07 eV too much by exchange with itself, so it may be bound that much less.", "The following capture's numbers are only for information, and aren't settled, since a carrier has a wide orbital, which so small a cell confines. At a charge of 0 the defect can capture an electron from the conduction-band bottom, which frees 0.65 eV. The atoms then move, by 1.9 amu^½ Å in mass-weighted distance, and give 0.12 eV to phonons, so the emission peaks at 0.54 eV. Of that relaxation, 0.04 eV is the correction for the cell's size, mostly for the ions' polarisation beyond it. The motion and its forces are only those within the cell. They relax too little within the cell for the phonons' energy to be told from noise, but by a classical estimate the band is 0.18 eV wide at half its height at 300 K. As it came, that energy is 13 meV, for a Huang–Rhys factor of 8.9, which is only for information. The two states' parabolas cross 0.63 eV up, which is the classical barrier to capture without light. Any error in HSE06's gap passes into these energies.", "These further numbers aren't settled. A state at a charge of +1 isn't counted, since a carrier is held only weakly or loosely, and a distortion that wasn't calculated might trap it. If it is counted, then by HSE06's own states, at +1, 0 and −1, (+1/0) lies 0.19 eV above the valence-band top. The energy of so spread a hole depends on the cell. At its one k-point, the perfect crystal's highest filled level lies 0.29 eV below the valence-band top, and the hole gains up to 0.07 eV by exchange with itself."], "on DD-RSH-CAM": ["Our DFT code then relaxed the perfect cell and three of the defect's structures in DD-RSH-CAM, on the same lattice but without dispersion forces. The perfect cell's atoms hardly moved. The valence-band top and the gap of 0.70 eV are DD-RSH-CAM's by our DFT code for the crystal's own cell, whose atoms were relaxed likewise, but on a k-mesh and with its symmetry kept. That hardly changed the gap. DD-RSH-CAM's share of exact exchange falls from 100% at short range to 4% at long range, which is the inverse of the crystal's electronic permittivity, and is half way between at 0.4 Å.", "A carrier is widely spread in the hybrid. In so small a cell such a hole's exchange with itself and the size correction tend to make its level too deep, and it may really be shallow.", "At each structure's end our DFT code searched for a lower electronic state, with the net spin free. The atoms were held in that search, so it can miss a state that is lower only once they have moved. For the states that count it found none more than 0.03 eV lower.", "With r²SCAN+rVV10, VASP also relaxed the states that are stable or nearly so in a larger supercell, of 95 atoms whose images lie 15.2 Å apart, and corrected them likewise. That changed their energies by −0.18 eV at +1, −0.10 eV at 0 and 0.00 eV at −1. In that cell they and the perfect crystal were last relaxed with four k-points in place of one, which by itself changed their energies by up to 0.02 eV, except that a state with a trapped or a widely spread carrier kept one, and takes that change from a state without it. DD-RSH-CAM wasn't run in that cell, and its energies at those charges are given the same changes. Any other charge takes the change of the nearest one that was repeated.", "As the Fermi level rises through the gap, the defect's charge goes from 0 to −1. (0/−1) lies 0.12 eV above the valence-band top and 0.58 eV below the conduction-band bottom. No positive state was found to be stable in the gap.", "Counting from the valence-band top, the study from r²SCAN+rVV10's energies, in HSE06's gap of 0.8 eV, has (0/−1) at 0.08 eV. That puts (0/−1) 0.77 eV below HSE06's conduction-band bottom.", "At a charge of −1, it has 6 Te at 3.06 to 3.29 Å, where Bi had 6 Te at 3.06 to 3.26 Å. At a charge of 0, with one unpaired electron and 45% of the atoms' spin on three Te and one Sn, it has 6 Te at 3.01 to 3.27 Å, where Bi had 6 Te at 3.06 to 3.26 Å.", "The defect's own relaxation in DD-RSH-CAM gained 0.00 eV at 0 and 0.00 eV at −1. At a charge of 0 a carrier has a wide orbital, which in so small a cell gains up to 0.07 eV too much by exchange with itself, so it may be bound that much less.", "These further numbers aren't settled. A state at a charge of +1 isn't counted, since a carrier is held only weakly or loosely, and a distortion that wasn't calculated might trap it. If it is counted, then by DD-RSH-CAM's own states, at +1, 0 and −1, (+1/0) lies 0.08 eV above the valence-band top. The energy of so spread a hole depends on the cell. At its one k-point, the perfect crystal's highest filled level lies 0.32 eV below the valence-band top, and the hole gains up to 0.07 eV by exchange with itself."]}, "run_times": ["HSE06 single point, with a search for lower states, in our DFT code, 2 runs (50 atoms): 117 to 195 s each on 8 vCPUs (AMD EPYC).", "HSE06 relaxation, with a search for lower states, in our DFT code (50 atoms): 16 s on one H200.", "HSE06 band edges of the host in our DFT code, 2 runs (5 atoms): 8 to 13 s each on 16 vCPUs (AMD EPYC, Intel Xeon).", "HSE06 relaxation of the host's own cell in our DFT code (5 atoms): 56 s on 8 vCPUs (Intel Xeon).", "HSE06 relaxation, with a search for lower states, in our DFT code, 3 runs (50 atoms): 256 to 604 s each on 8 vCPUs (AMD EPYC).", "DD-RSH-CAM single point, with a search for lower states, in our DFT code (50 atoms): 228 s on 8 vCPUs (AMD EPYC).", "DD-RSH-CAM relaxation, with a search for lower states, in our DFT code, 4 runs (50 atoms): 136 to 1,243 s each on 8 vCPUs (AMD EPYC).", "DD-RSH-CAM band edges of the host in our DFT code (5 atoms): 8 s on 16 vCPUs (AMD EPYC).", "DD-RSH-CAM relaxation of the host's own cell in our DFT code (5 atoms): 15 s on 8 vCPUs (AMD EPYC).", "HSE06 single point of a reference in our DFT code, 2 runs (2 atoms): 12 to 16 s each on 8 vCPUs (AMD EPYC).", "r²SCAN+rVV10 single point, with a search for lower states, in our DFT code, 3 runs (50 atoms): 40 to 96 s each on 8 vCPUs (AMD EPYC).", "r²SCAN+rVV10 single point of a reference in our DFT code, 2 runs (2 atoms): 3 to 6 s each on 8 vCPUs (AMD EPYC, Intel Xeon)."]}